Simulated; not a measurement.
{"formula": "C14H17BrN2", "space_group": "P2_1", "property": "Bader charges", "method": {"name": "r²SCAN+rVV10, with Bader's analysis of the density", "program": "our DFT code", "known_error": "In our tests on over 100 crystals, our DFT code's and VASP's mean charges of an element differed by 0.01 e in the median, and by about 0.3 e at most, in perchlorates, where our DFT code's match a calculation with all the electrons."}, "notes": ["Sites are numbered by element in the order of the structure's list, and are given only where an element's atoms differ by 0.05 e or more.", "A Bader charge is not an oxidation state: in a salt it's usually smaller, and in an alloy it also counts how the atoms share the space.", "Our own script averages the atoms' charges, and gives any maximum of the density on a bond between two like atoms of a non-metal or metalloid to those atoms.", "The remaining notes are on the crystal's structure and ground state.", "In a crystal of molecules, the gap in r²SCAN+rVV10 was typically 35 to 45% narrower than by G₀W₀ in our tests."], "structure": {"cell": {"a": 6.092, "b": 7.743, "c": 13.931, "beta": 96.41}, "sites": [["C", "2a", -0.0087, 0, 0.0805], ["C", "2a", 0.0686, 0.9848, 0.178], ["C", "2a", 0.1313, 0.9658, 0.0103], ["C", "2a", 0.2824, 0.5146, 0.2321], ["C", "2a", 0.2865, 0.9356, 0.2064], ["C", "2a", 0.2891, 0.904, 0.7111], ["C", "2a", 0.3108, 0.7511, 0.3551], ["C", "2a", 0.3474, 0.9136, 0.0381], ["C", "2a", 0.3704, 0.3784, 0.184], ["C", "2a", 0.378, 0.9246, 0.3119], ["C", "2a", 0.3769, 0.0416, 0.6635], ["C", "2a", 0.4079, 0.5979, 0.3083], ["C", "2a", 0.4144, 0.8233, 0.7878], ["C", "2a", 0.4234, 0.898, 0.1355], ["H", "2a", 0.0398, 0.5147, 0.7673], ["H", "2a", 0.0729, 0.9803, 0.9344], ["H", "2a", 0.1144, 0.5576, 0.2109], ["H", "2a", 0.1772, 0.541, 0.9413], ["H", "2a", 0.1305, 0.7411, 0.3469], ["H", "2a", 0.1227, 0.8606, 0.6869], ["H", "2a", 0.1563, 0.0622, 0.385], ["H", "2a", 0.2706, 0.3132, 0.1255], ["H", "2a", 0.2804, 0.8417, 0.4919], ["H", "2a", 0.2747, 0.1042, 0.6046], ["H", "2a", 0.3455, 0.1809, 0.3423], ["H", "2a", 0.3469, 0.6346, 0.4908], ["H", "2a", 0.3462, 0.7165, 0.8251], ["H", "2a", 0.4078, 0.3568, 0.8429], ["H", "2a", 0.4569, 0.8864, 0.9838], ["H", "2a", 0.4412, 0.4238, 0.6845], ["H", "2a", 0.4573, 0.2882, 0.522], ["N", "2a", 0.3184, 0.0655, 0.3735], ["N", "2a", 0.378, 0.7538, 0.4613], ["Br", "2a", 0.1163, 0.407, 0.5076]], "relaxed_in": "r²SCAN+rVV10", "starting_structure": "a measured one from the Crystallography Open Database"}, "values": {"mean_charges_e": {"C": 0.01, "H": 0.17, "N": -1.13, "Br": -0.73}, "charges_of_unlike_sites_e": {"C1": -0.04, "C2": -0.06, "C3": -0.04, "C4": -0.04, "C5": -0.03, "C6": -0.05, "C7": 0.31, "C8": -0.05, "C9": -0.05, "C10": 0.4, "C11": -0.07, "C12": -0.03, "C13": -0.05, "C14": -0.05, "H1": 0.04, "H2": 0.04, "H3": 0.04, "H4": 0.05, "H5": 0.07, "H6": 0.07, "H7": 0.4, "H8": 0.06, "H9": 0.47, "H10": 0.08, "H11": 0.39, "H12": 0.48, "H13": 0.04, "H14": 0.04, "H15": 0.05, "H16": 0.03, "H17": 0.48}, "mean_basin_volumes_Å3": {"C": 10.8, "H": 5.8, "N": 13.3, "Br": 38.7}}, "ground_state": {"method": "r²SCAN+rVV10", "program": "our DFT code", "energy_above_hull_meV_per_atom": 138, "magnetic_order": "none"}, "notes_on_the_results": {"notes": ["The basins leave out 3% of the cell, where the density is under 0.001 electrons per bohr³.", "The remaining notes are on the crystal's structure and ground state.", "Its volume ends 6% smaller than in the measured structure from which it began. The calculation leaves out thermal and zero-point expansion."]}, "run_times": {"this_property": ["Our DFT code, r²SCAN+rVV10 single point with Bader charges (68 atoms, 60 k-points): 34 s on 16 vCPUs (AMD EPYC)."]}}